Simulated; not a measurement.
{"formula": "Y2Pd3AuGe4", "space_group": "P-4m2", "property": "Mössbauer parameters", "of": {"nucleus": "197Au"}, "method": {"name": "r²SCAN", "program": "dft", "known_error": "Those of linear gold(I) were 11 to 38% too small, and those of square-planar gold(III) up to 1.9 mm/s off, most of all where the measured one is near zero."}, "notes": ["Spin–orbit coupling is left out, which can move the gradients at and beside Au. In our tests it moved some heavy elements' by next to nothing, and Bi's in Bi₂Se₃ by over half."], "structure": {"cell": {"a": 4.249, "c": 10.333}, "sites": [["Y", "2g", 0, 0.5, 0.2492], ["Pd", "1a", 0, 0, 0], ["Pd", "2g", 0, 0.5, 0.6273], ["Au", "1b", 0.5, 0.5, 0], ["Ge", "1c", 0.5, 0.5, 0.5], ["Ge", "1d", 0, 0, 0.5], ["Ge", "2g", 0, 0.5, 0.8597]], "relaxed_in": "r²SCAN", "starting_structure": "a calculated one from the Alexandria database"}, "values": {"sites": {"Au": {"isomer_shift_mm_per_s": null, "quadrupole_splitting_mm_per_s": -0.43, "Vzz_1e21_V_per_m2": -4.04, "asymmetry": 0, "Vzz_axis": "along c"}}}, "ground_state": {"method": "r²SCAN", "program": "dft", "energy_above_hull_meV_per_atom": 45, "magnetic_order": "none"}, "notes_on_the_results": {"notes": ["The parameters are for atoms at rest. Velocities are for the γ ray of 77.3 keV. The splitting has the sign of eQVzz, for the ground level's tabulated quadrupole moment Q of +547 mb (Stone, IAEA, INDC(NDS)-0833, 2021).", "At Au the isomer shift comes out as +2.32 mm/s.", "At Au, a coarser mesh of k-points changes the quadrupole splitting by 0.04 mm/s.", "By Löwdin's projections in the DFT code, Au's d orbitals hold 9.57 electrons, and dxy + dx²−y² − (dxz + dyz)/2 − dz² is +0.02, with z along the axis of Vzz. These counts move charge from anions to cations, so they compare only between sites with like neighbours, and to about 0.03 electron. A positive imbalance makes Vzz more positive, but uneven p orbitals, which aren't counted, often outweigh it.", "The isomer shift is against a source in Pt, from the density at the nucleus by a straight line that is fitted to the measured shifts of 12 sites. It misses those by nearly a fifth of their range, so the shift isn't given as a value."]}, "run_times": {"this_property": ["r²SCAN single point with electric field gradients (10 atoms, 2,250 k-points): 3.9 min on 4 vCPUs (Intel Xeon).", "r²SCAN single point with electric field gradients on a coarser k-mesh as a check (10 atoms, 968 k-points): 1.9 min on 4 vCPUs (Intel Xeon).", "r²SCAN single point (10 atoms, 486 k-points): 49 s on 4 vCPUs (AMD EPYC).", "Together these used 27 vCPU-minutes."]}}